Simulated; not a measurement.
{"material": "amorphous Zr₅₄W₂₈Al₁₈", "nominal_atomic_percent": {"Al": 18.0, "W": 28.0, "Zr": 54.0}, "how_its_cells_were_made": "The learned potential PET-MAD-S 1.6 cooled 6 melts of about 100 atoms (starting temperature 2700 to 3000 K) at 30 to 33 K/ps, with its pressure corrected to DFT's, to 45% of their starting temperature, and then to 300 K in a few ps. VASP, in r²SCAN at one k-point, without spin, then relaxed each glass's atoms and volume at 0 K. So fast a quench leaves more disorder than a real glass has, and the composition may really crystallise or unmix.", "cell": "Number 6 of 6. One cell's values scatter about the glass's.", "atoms_in_the_cell": {"Al": 18, "W": 28, "Zr": 54}, "structure": {"method": "A learned potential's quench, relaxed in r²SCAN by VASP.", "cubic_cell_side_angstrom": 12.57, "positions_angstrom": {"Al": [[6.65, 9.37, 1.15], [0.88, 12.3, 4.03], [7.53, 1.42, 7.86], [0.34, 2.15, 9.08], [8.76, 5.5, 6.92], [5.68, 11.51, 6.6], [10.71, 3.67, 7.65], [4.17, 11.11, 10.83], [11.58, 6.08, 6.89], [9.0, 7.03, 4.7], [6.63, 0.64, 4.58], [3.78, 3.55, 11.29], [8.68, 7.7, 1.59], [8.05, 1.21, 10.42], [12.42, 10.27, 0.21], [1.54, 8.37, 4.71], [11.01, 10.99, 4.93], [2.42, 9.61, 0.44]], "W": [[6.28, 6.64, 0.75], [5.78, 3.39, 4.35], [11.53, 8.25, 5.35], [3.92, 4.86, 5.89], [1.55, 10.93, 10.88], [9.09, 0.03, 3.67], [6.6, 7.62, 3.34], [6.11, 4.32, 7.46], [1.21, 3.31, 11.51], [0.49, 11.84, 8.77], [12.13, 8.55, 7.91], [2.69, 10.11, 3.15], [5.83, 12.45, 9.22], [2.8, 2.67, 1.0], [7.42, 2.26, 2.52], [10.11, 2.32, 3.06], [0.16, 2.43, 3.55], [11.01, 10.91, 7.6], [4.29, 8.32, 1.98], [6.42, 5.83, 5.35], [5.89, 5.36, 11.13], [3.78, 9.64, 6.15], [4.09, 7.65, 4.55], [4.83, 1.44, 2.62], [10.39, 4.07, 1.33], [12.22, 2.34, 0.8], [10.91, 7.99, 0.07], [0.94, 4.38, 2.02]], "Zr": [[7.11, 6.74, 8.93], [5.44, 1.23, 12.31], [10.45, 6.61, 9.65], [7.85, 3.32, 12.35], [3.03, 5.83, 0.08], [1.54, 7.4, 1.98], [8.5, 11.73, 6.31], [0.42, 5.16, 9.31], [4.37, 11.38, 1.21], [3.34, 12.0, 8.08], [8.1, 8.38, 11.23], [1.06, 10.54, 6.27], [11.18, 6.61, 2.59], [1.31, 5.57, 4.42], [4.73, 8.3, 11.51], [11.38, 12.35, 2.18], [7.19, 12.19, 1.77], [10.77, 4.52, 4.63], [5.7, 2.67, 9.66], [1.8, 6.85, 7.04], [9.56, 10.4, 0.54], [10.77, 3.23, 10.87], [0.9, 7.97, 11.12], [10.33, 0.91, 8.57], [4.69, 7.16, 7.42], [0.8, 3.74, 6.43], [11.11, 1.2, 5.55], [7.9, 5.01, 2.82], [9.45, 1.01, 0.34], [1.44, 1.04, 6.59], [3.61, 12.29, 4.7], [5.7, 10.37, 3.82], [6.94, 11.27, 11.51], [1.64, 0.07, 1.21], [8.31, 2.87, 5.59], [8.97, 5.78, 12.15], [2.47, 9.14, 8.89], [11.96, 0.22, 11.31], [3.38, 5.96, 9.74], [2.96, 3.36, 8.41], [12.25, 5.56, 12.28], [4.2, 5.46, 2.99], [8.34, 3.98, 9.31], [2.6, 1.01, 10.67], [12.29, 9.58, 2.9], [6.71, 8.73, 6.02], [4.93, 1.85, 6.62], [9.39, 8.46, 7.38], [2.87, 2.78, 4.07], [5.41, 3.9, 1.03], [11.14, 9.74, 10.31], [5.77, 9.7, 8.84], [8.53, 11.0, 9.23], [8.83, 9.69, 3.72]]}}, "density": {"method": "The volume that VASP's r²SCAN gave after the learned potential's quench.", "known_error": "Against 31 measured amorphous metals it was 3% high on average, and its root-mean-square error in a change was 9%.", "g_per_cm3": 8.83}, "resistivity": {"method": "Calculated by the Kubo–Greenwood formula, in r²SCAN without spin, by our plane-wave PAW DFT code, at 500 eV on a shifted 3×3×3 mesh. The formula's delta function is broadened to a half-width of 0.1 eV at 1/e of its height. The conductivity is averaged over the axes. The structure is VASP's relaxed one, with no thermal motion, so the temperature enters only by the Fermi function. Spin–orbit coupling, localisation beyond the cell, and a real sample's impurities, voids and surfaces are left out.", "known_error": "It narrowly missed our bar on 93 measured amorphous metals with under 40% of Mn, Fe and Co. It was about 10% low on average, and the root-mean-square error of the logarithm was 26% (32% among films), against 53% for one constant. By a split made afterwards, the 71 that are based on transition metals give 21% against 28%, with 83% of clearly different pairs in the right order, where our bar is 85%. All ten that measure over 300 µΩ cm came out at 0.4 to 0.7 of that. Only one of the 93 held nitrogen, and none was a boride or phosphide of an early transition metal.", "at_300_k_microohm_cm": 158.0, "at_other_broadenings_microohm_cm": {"0.05 eV": 164.0, "0.2 eV": 154.0, "0.4 eV": 152.0}, "notes_on_the_results": {"cautions": ["Among the checked alloys that were calculated at 100 to 200 µΩ cm, one constant did as well as this method (22%), so a small difference from another such alloy may not be real."]}}, "density_of_states": {"method": "Our sums over the same levels, in r²SCAN without spin, by our plane-wave PAW DFT code, each broadened by exp(−x²/s²) with s = 0.15 eV, and counting both spins.", "known_error": "It wasn't checked against measurements. A measured Sommerfeld coefficient is larger than the bare one, by the electrons' coupling to vibrations and spins.", "at_the_fermi_level_per_ev_and_atom": 0.86}, "run_times": ["r²SCAN ground state and Kubo–Greenwood sums in our DFT code (100 atoms): 382 s on 16 vCPUs (AMD EPYC)."]}